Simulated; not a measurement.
{"formula": "NaCeS2", "space_group": "R-3m", "property": "refractive index and optical absorption", "method": {"name": "r²SCAN by independent particles, moved to HSE06's gap, without excitons, local fields, phonons or spin–orbit coupling", "program": "dft", "known_error": "We have no test on magnets, and in our tests on 54 other crystals with direct gaps over 1.2 eV, it missed the refractive index measured below the gap by 3% on average."}, "notes": ["Spin–orbit coupling, which is left out, splits a partly filled f shell, and may change the gap and this spectrum markedly.", "The onsets share the error of HSE06's gap. We have no test on such magnets, and in our tests on 44 magnetic insulators of 3d metals HSE06 missed the measured gap by 0.7 eV on average.", "Coordinates of k are in the reciprocal axes of the conventional cell.", "The remaining notes are on the crystal's structure and ground state.", "r²SCAN leaves the 4f electron of trivalent Ce at the Fermi level, which can make an insulator a metal. A partly filled 4f shell has several states in r²SCAN, and a calculation can end in one that is up to 0.1 eV per atom above the lowest.", "r²SCAN can choose the wrong magnetic order, or give one to a crystal that really has none."], "caution": "Some of these results are doubtful; see the notes after them.", "structure": {"cell": {"a": 4.17, "c": 19.843}, "sites": [["Na", "3a", 0, 0, 0], ["Ce", "3b", 0, 0, 0.5], ["S", "6c", 0, 0, 0.245]], "relaxed_in": "r²SCAN", "starting_structure": "a calculated one from the Materials Project"}, "values": {"refractive_index_at_long_wavelengths": 2.07, "electronic_permittivity": 4.3, "refractive_index_at_589_nm": 2.15, "refractive_index_at_589_nm_by_polarisation": {"across c": 2.19, "along c": 2.05}, "birefringence_at_long_wavelengths": 0.121, "birefringence_at_589_nm": 0.147, "abbe_number": 17, "onset_of_direct_absorption_at_1_per_μm_eV": 2.93, "onset_above_band_gap_eV": 0.02, "onset_of_direct_absorption_at_10_per_μm_eV": 5.29, "direct_absorption_at_589_nm_per_μm": 0, "efficiency_of_an_ideal_solar_cell_0.5_μm_thick_by_direct_absorption_percent": 5.0}, "ground_state": {"method": "r²SCAN", "program": "dft", "energy_above_hull_meV_per_atom": 0, "magnetic_order": "ferromagnetic", "kind_of_order_is_decided_in_this_method": false}, "notes_on_the_results": {"notes": ["Every transition is moved up by 2.07 eV, which makes the least direct gap 2.93 eV, as in HSE06. That is also its band gap, to within 0.02 eV.", "The transition across r²SCAN's least direct gap, at the zone-boundary point k = (0, 0.5, 1), is weak: its Kane energy 2|p|²/m is 0.05 eV, as a mean over polarisations (0.07 across c and 0.02 along c). The first transition at that point whose mean Kane energy is 1 eV or more lies 2.50 eV higher.", "Up to 10 eV, the mean ε₂, smoothed by 0.1 eV, has peaks of 0.73 at 3.0 eV, 6.9 at 6.1 eV and 8.6 at 9.0 eV.", "Sunlight (AM1.5G) offers 2.4 mA/cm² above the band gap of 2.91 eV, of which a film 500 nm thick on a mirror, with no reflection at its front, absorbs 2.1. With only the radiative loss of a perfect absorber with that gap, a film's efficiency would be 5.0%. That is as uncertain as the absorption near the edge.", "The shift exceeds the gap that it corrects, so the strength of the absorption near the edge is uncertain. Where that absorption is strong, the index is uncertain too, even at long wavelengths. In a magnet one shift for all transitions is crude, and those within an ion's own shell, which colour many such crystals, are missing. r²SCAN misplaces the f levels of Ce, so the transitions from or to them are unreliable.", "The remaining notes are on the crystal's structure and ground state.", "Learned potentials relaxed some other structures of this formula and put them higher, and DFT didn't calculate them, so one may still be lower.", "The magnetic order is undecided, since the lowest states are too close to rank with confidence.", "The gap depends on the order: in r²SCAN and on the same k-points, another state, with opposed spins and no net moment, has a gap that is 0.06 eV wider.", "Beside the open 4f shell of trivalent Ce, the gap in r²SCAN usually opens at the 4f levels, and one of this size was typically a third of HSE06's in our tests."]}, "run_times": {"this_property": ["HSE06 single point with band energies (4 atoms, 108 k-points, bands at 3 k-points, spin-polarised): 45 s on 16 vCPUs (Intel Xeon).", "r²SCAN single point with independent-particle optics, 2 runs (4 atoms, 512 k-points, spin-polarised): 56 s (1 k-point for the optics, 19 empty bands) and 10 min (31 empty bands, k·p interpolation between the k-points) on 4 vCPUs (Intel Xeon).", "Together these used 57 vCPU-minutes."]}}